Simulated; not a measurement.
{"formula": "Rb3NdY2S6", "space_group": "C2/m", "property": "refractive index and optical absorption", "method": {"name": "r²SCAN+rVV10 by independent particles, moved to HSE06's gap, without excitons, local fields, phonons or spin–orbit coupling", "program": "our DFT code", "known_error": "We have no test with 4f electrons held in the core, and in our tests on 54 other crystals with direct gaps over 1.2 eV, it missed the refractive index measured below the gap by 3% on average."}, "notes": ["The 4f electrons of Nd are held in the core, so every transition from or to them is missing, and the real crystal can absorb light below these onsets.", "The onsets share the error of HSE06's gap. In our tests on six semiconductors with 4f electrons in the core, HSE06's gap was narrower than the measured one, mostly an edge of absorption, by 0.35 eV on average and by up to 0.6.", "Coordinates of k are in the reciprocal axes of the conventional cell.", "The remaining notes are on the crystal's structure and ground state.", "Nd is calculated as trivalent, with its 4f electrons held in the core, so their moment and levels are left out. Its PAW file is pslibrary's, regenerated with an added f projector that was set by agreement with VASP.", "The gap in r²SCAN+rVV10 is usually too narrow, but the 4f levels that are left out, above all Pr's and Tb's, can really lie inside a wide gap, and make the real one narrower still."], "values": {"refractive_index_at_long_wavelengths": 2.14, "electronic_permittivity": 4.59, "refractive_index_at_589_nm": 2.24, "refractive_index_at_589_nm_by_polarisation": {"perpendicular to the ab plane": 2.17, "along a": 2.28, "along b": 2.28}, "birefringence_at_long_wavelengths": 0.088, "birefringence_at_589_nm": 0.111, "abbe_number": 15, "onset_of_direct_absorption_at_1_per_μm_eV": 3.79, "onset_above_band_gap_eV": 0.58, "onset_of_direct_absorption_at_10_per_μm_eV": 3.87, "direct_absorption_at_589_nm_per_μm": 0, "efficiency_of_an_ideal_solar_cell_0.5_μm_thick_by_direct_absorption_percent": 0.3}, "structure": {"cell": {"a": 7.094, "b": 12.287, "c": 7.976, "beta": 107.26}, "sites": [["Rb", "2a", 0, 0, 0], ["Rb", "4g", 0, 0.3349, 0], ["Nd", "2d", 0, 0.5, 0.5], ["Y", "4h", 0, 0.1668, 0.5], ["S", "4i", 0.2236, 0, 0.6957], ["S", "8j", 0.2363, 0.3292, 0.6961]], "relaxed_in": "r²SCAN+rVV10", "starting_structure": "a calculated one from the Alexandria database"}, "ground_state": {"method": "r²SCAN+rVV10", "program": "our DFT code", "energy_above_hull_meV_per_atom": 3, "magnetic_order_without_4f_moments": "none"}, "notes_on_the_results": {"notes": ["Every transition is moved up by 0.63 eV, which makes the least direct gap 3.55 eV, as in HSE06. The band gap in HSE06 is 3.21 eV, and without phonons nothing is absorbed between the two.", "The transition across r²SCAN+rVV10's least direct gap, at a point near k = (0.5, 0.36, −0.47), is weak: its Kane energy 2|p|²/m is 0.02 eV, as a mean over polarisations. The first transition at that point whose mean Kane energy is 1 eV or more lies 0.29 eV higher.", "The polarisations' onsets lie close together: their spread, from where one reaches 1 per μm to where all do, is 0.01 eV.", "Up to 11 eV, the mean ε₂, smoothed by 0.1 eV, has peaks of 6.5 at 4.6 eV and 7.5 at 7.0 eV."]}, "run_times": {"this_property": ["Our DFT code, HSE06 single point with band energies (12 atoms, 30 k-points, bands at 5 k-points): 2.2 min on 16 vCPUs (Intel Xeon).", "Our DFT code, r²SCAN+rVV10 single point with independent-particle optics (12 atoms, 60 k-points, 30-point k-mesh for the optics, 123 bands, k·p interpolation between the k-points): 2.8 min on 4 vCPUs (Intel Xeon).", "Our DFT code, r²SCAN+rVV10 single point with independent-particle optics (12 atoms, 60 k-points, 1 k-point for the optics, 41 empty bands): 93 s on 4 vCPUs (Intel Xeon).", "Together these used 53 vCPU-minutes."]}}